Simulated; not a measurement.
{"formula": "Sm2Ti2O7", "space_group": "Fd-3m", "property": "dielectric response", "method": {"name": "r²SCAN perturbation theory, at 0 K", "program": "our DFT code", "known_error": "In our tests against measurements, in r²SCAN, electronic permittivities over 5, in transition metals' compounds, were typically 16% too high (12 crystals); in oxides with 4f in the core, three electronic ones were within 7%."}, "notes": ["The indices and the reflectance, at normal incidence, hold well below the gap and above the vibrations, and the polarisability is by Clausius and Mossotti's relation.", "Tensors have x along a and y in the plane of a and b, and a Born tensor is that of the atom at its site's listed position, with a row for each direction of the field. An element's sites are numbered in the structure's order.", "The listed frequencies are harmonic, at Γ and transverse, with each degenerate set given once, and a negative one is imaginary. Stability away from Γ wasn't calculated.", "The remaining notes are on the crystal's structure and ground state.", "A real form can lie above another if it is made at high pressure or temperature. DFT can also misrank two forms, as r²SCAN puts rutile above anatase, and hcp Co above bcc.", "Sm is calculated as trivalent, with its 4f electrons held in the core, so their moment and levels are left out. Its PAW file is pslibrary's, regenerated with an added f projector that was set by agreement with VASP.", "Sm's empty 4f level may really lie below the conduction band, and narrow the gap.", "The gap in r²SCAN is usually too narrow, unless a real 4f level lies inside it."], "structure": {"origin_choice": 2, "cell": {"a": 10.231}, "sites": [["Sm", "16c", 0, 0, 0], ["Ti", "16d", 0.5, 0.5, 0.5], ["O", "8a", 0.125, 0.125, 0.125], ["O", "48f", 0.4235, 0.125, 0.125]], "relaxed_in": "r²SCAN", "starting_structure": "a calculated one from the Materials Project"}, "values": {"static_permittivity": null, "electronic_permittivity": 5.5, "ionic_permittivity": null, "refractive_index": 2.34, "principal_refractive_indices": [2.344, 2.344, 2.344], "birefringence": 0.0, "reflectance_below_the_gap": 0.162, "electronic_polarisability_Å3_per_formula_unit": 19.2, "static_permittivity_tensor": null, "electronic_permittivity_tensor": [[5.5, 0, 0], [0, 5.5, 0], [0, 0, 5.5]], "born_charges_e": [{"site": "Sm", "mean": 4.08, "tensor": [[4.08, 0.09, 0.09], [0.09, 4.08, 0.09], [0.09, 0.09, 4.08]]}, {"site": "Ti", "mean": 6.5, "tensor": [[6.5, -0.06, -0.06], [-0.06, 6.5, -0.06], [-0.06, -0.06, 6.5]]}, {"site": "O1", "mean": -2.82}, {"site": "O2", "mean": -3.06, "tensor": [[-2.45, 0, 0], [0, -3.36, -1.49], [0, -1.49, -3.36]]}], "infrared_active_frequencies_cm-1": [18, 110, 164, 256, 348, 444, 521], "permittivity_that_each_adds": null, "other_optical_frequencies_cm-1": [-35, 29, 76, 194, 266, 277, 284, 315, 328, 348, 421, 449, 458, 505, 515, 547, 594, 757], "highest_polar_longitudinal_frequency_cm-1": 703}, "ground_state": {"method": "r²SCAN", "program": "our DFT code", "energy_above_hull_meV_per_atom": 28, "magnetic_order_without_4f_moments": "none"}, "notes_on_the_results": {"notes": ["The static permittivity is too unsure to count as a result. A vibration at Γ is imaginary, at 35i cm⁻¹, so in r²SCAN the crystal would distort, unless zero-point motion or heat holds it. The ions' response holds only at a minimum. Moving the atoms along the vibration at 35i cm⁻¹ would lower the space group to I-42d, R32 or Ima2, or further, depending on how its components are combined. As calculated, the static permittivity would be 2502.", "The lowest optical vibration's kinetic energy is 87% Ti and 13% Sm, and the highest one's 100% O.", "The structure's symmetry forbids piezoelectricity.", "The remaining notes are on the crystal's structure and ground state.", "The crystal lies 28 meV per atom above another structure of this formula, one built by analogy with a form of Tm₂Ti₂O₇, in space group P2_1."]}, "run_times": {"this_property": ["Our DFT code, r²SCAN DFPT Γ-point phonons, permittivity and Born charges with their ground state (22 atoms, 4×4×4 k-mesh, 4×4×4 k-mesh for the field's response in a reduced basis): 3.3 min on 16 vCPUs (AMD EPYC)."]}}